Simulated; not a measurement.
{"material": "HfRhGe", "space_group": "P-62m (189)", "method": "Plane-wave PAW DFT in our DFT code, on a perfect, fully ordered crystal, which may really be disordered, or stable only at another pressure or temperature. The main method, r²SCAN, relaxed it at 0 K within its space group, and searched its primitive cell for a lower electronic or magnetic state. Its Fermi surface is in r²SCAN, PBEsol, LAK (the meta-GGA of Lebeda, Aschebrock and Kümmel), HSE06 and r²SCAN with spin–orbit coupling, all from that structure and any moments, with no further search. Spin–orbit coupling is left out unless it's named. The interpolated bands were cut into sheets at a row of energies, for a thermal mean at 295 K, and Chambers's formula was summed over the electrons' semiclassical orbits on them, without magnetic breakdown. Except in any section on phonons, the scattering isn't calculated. Every state is assumed to have either the same mean free path λ or the same relaxation time, whose size then cancels from the weak-field Hall coefficient. In r²SCAN with spin–orbit coupling the sheets are the program's coarser ones, since the run with the usual ones failed. The Hall tensors for assumed scattering in r²SCAN with spin–orbit coupling, at 295 K, and any bands' parts of them, come instead from further runs, in which our own code summed the weak-field limit of Chambers's formula over the sheets' triangles, with no orbits. Those sheets were cut at the usual accuracy.", "definitions": "The Hall tensor R is that of E = (R B) × J, and is negative for electrons. Its mean is a third of its trace. The Hall density is 1/|eR|, from that mean, and counts the carriers only for a single round pocket. ρλ is the resistivity times an equal path, and its mean is that of the mean conductivity. The Hall mobility is the size of the mean R over the mean resistivity, so in an anisotropic metal it mixes directions. It's left out where the anisotropy is extreme, or puts it above the mobility for every choice of axes. The ballistic conductance is per area of the named plane. x lies along a, y in the plane of a and b, and z at right angles to both.", "tests": "Our tests, as shares of a Hall tensor's largest component (or of 0.5e-10 m³/C, if that is more), for assumed scattering: in the main method, finer meshes and sheets moved about 4,000 metals' tensors at 0 K by a median 0.3%, about one in 100 by over 10%, and the worst by 56%. Our own sum over the triangles stands in for the orbits where the usual sheets failed, where ρλ differs over tenfold between directions, or where the tensors at 0 and 295 K lie very far apart. In PBEsol, VASP with BoltzTraP2 repeated 131 cells of up to 8 atoms within a median 2.5% for equal paths and 5% for equal times, though a tenth were over about 20% off, and the worst 73%. The finer settings moved the mean transverse magnetoresistance at 100 T nm by a median 0.3% of itself and up to 20%, where it's over 0.001%. HSE06's k-mesh is twice as coarse as the others', and neither it nor the phonons' meshes were tested.", "lab_check": "Our Hall coefficients missed their lab check, which was fixed beforehand for equal paths. In 15 nonmagnetic compounds at room temperature, two of them silicides and none an aluminide, the main method's differed from the measured ones by a median 59%, with one sign wrong, and 5 of 14 elements' signs were wrong too. For equal times the compounds' differed by 57%, with no sign wrong. With the phonons' own scattering they differed by 39%, with no sign wrong, in the 14 that gave a value. Most of the measurements are of films or were read off figures, and three doubtful ones were left out. Other studies of three of our worst misses, which we looked for only afterwards, differ from those used by up to tenfold and lie nearer to ours, so these figures may overstate our errors up to twofold.", "series": ["Crystals in P-62m with 1+2 Ge, 3 Hf and 3 X in the primitive cell: Hall coefficients"], "doubts": ["Some of these results are doubtful; see the notes after them."], "with_the_phonons'_scattering": "Its phonons weren't calculated, so its stability is unchecked too.", "Hall_coefficient_at_295_K_for_assumed_scattering_1e-10_m3_C": {"r²SCAN": {"equal_mean_free_paths": {"field along a": 2.09, "field along c": 7.13, "mean": 3.77}, "equal_relaxation_times": {"field along a": 1.78, "field along c": 6.3, "mean": 3.29}}, "PBEsol": {"equal_mean_free_paths": {"field along a": 1.91, "field along c": 3.14, "mean": 2.32}, "equal_relaxation_times": {"field along a": 2.0, "field along c": 4.68, "mean": 2.89}}, "LAK": {"equal_mean_free_paths": {"field along a": 2.13, "field along c": 8.29, "mean": 4.18}, "equal_relaxation_times": {"field along a": 1.18, "field along c": 6.05, "mean": 2.8}}, "HSE06": {"equal_mean_free_paths": {"field along a": 2.35, "field along c": 9.78, "mean": 4.83}, "equal_relaxation_times": {"field along a": 0.688, "field along c": 5.44, "mean": 2.27}}, "r²SCAN with spin–orbit coupling": {"equal_mean_free_paths": {"field along a": 2.16, "field along c": 7.0, "mean": 3.77}, "equal_relaxation_times": {"field along a": 1.53, "field along c": 5.37, "mean": 2.81}}}, "its_mean_for_equal_paths": {"sign": "All 5 methods with a value have it positive, though they share that assumption.", "range_across_methods_1e-10_m3_C": 2.51, "as_percent_of_their_mean_size": 67.0}, "from_that_mean": {"r²SCAN": {"sign": "as of holes", "Hall_density_1e22_per_cm3": 1.66, "Hall_density_per_atom": 0.27, "Hall_mobility_for_each_nm_of_path_cm2_V_s": 1.97}, "PBEsol": {"sign": "as of holes", "Hall_density_1e22_per_cm3": 2.69, "Hall_density_per_atom": 0.439, "Hall_mobility_for_each_nm_of_path_cm2_V_s": 1.29}, "LAK": {"sign": "as of holes", "Hall_density_1e22_per_cm3": 1.49, "Hall_density_per_atom": 0.243, "Hall_mobility_for_each_nm_of_path_cm2_V_s": 2.13}, "HSE06": {"sign": "as of holes", "Hall_density_1e22_per_cm3": 1.29, "Hall_density_per_atom": 0.211, "Hall_mobility_for_each_nm_of_path_cm2_V_s": 2.38}, "r²SCAN with spin–orbit coupling": {"sign": "as of holes", "Hall_density_1e22_per_cm3": 1.66, "Hall_density_per_atom": 0.27, "Hall_mobility_for_each_nm_of_path_cm2_V_s": 1.94}}, "by_band_in_r²SCAN_for_equal_paths": {"about": "The bands near the Fermi level, upwards in energy, but for those with next to no part. Two that a screw axis sticks together on a face of the zone count as one.", "bands": [{"percent_of_the_conductivity": 0.0, "part_of_the_mean_Hall_coefficient_1e-10_m3_C": 0.01}, {"percent_of_the_conductivity": 43.6, "part_of_the_mean_Hall_coefficient_1e-10_m3_C": 7.68}, {"percent_of_the_conductivity": 42.8, "part_of_the_mean_Hall_coefficient_1e-10_m3_C": -2.06}, {"percent_of_the_conductivity": 13.5, "part_of_the_mean_Hall_coefficient_1e-10_m3_C": -1.86}]}, "magnetoresistance": {"about": "The rise of the resistivity in a field, in % and to no finer than 0.001, for equal paths. It depends only on the field times the path. A mean is over fields and currents along x, y and z. These values have no lab check.", "transverse_mean": {"r²SCAN": {"100 T nm": 1.4, "1000 T nm": 53.0}, "PBEsol": {"100 T nm": 1.5, "1000 T nm": 56.0}, "LAK": {"100 T nm": 1.4, "1000 T nm": 53.0}, "HSE06": {"100 T nm": 1.5, "1000 T nm": 54.0}, "r²SCAN with spin–orbit coupling": {"100 T nm": 1.4, "1000 T nm": 51.0}}, "longitudinal_mean": {"r²SCAN": {"100 T nm": 0.68, "1000 T nm": 17.0}, "PBEsol": {"100 T nm": 0.73, "1000 T nm": 18.0}, "LAK": {"100 T nm": 0.63, "1000 T nm": 16.0}, "HSE06": {"100 T nm": 0.7, "1000 T nm": 18.0}, "r²SCAN with spin–orbit coupling": {"100 T nm": 0.67, "1000 T nm": 17.0}}, "in_r²SCAN_at_100_T_nm": {"field along x": {"current along x": 0.84, "current along y": 1.7, "current along z": 0.75}, "field along y": {"current along x": 1.7, "current along y": 0.84, "current along z": 0.75}, "field along z": {"current along x": 1.9, "current along y": 1.9, "current along z": 0.35}}}, "Fermi_surface": {"r²SCAN": {"rho_lambda_1e-16_ohm_m2": {"along a": 24.4, "along c": 13.4, "mean": 19.2}, "mean_speed_1e5_m_s": 3.2, "ballistic_conductance_1e15_S_m2": {"(0001)": 0.455, "(10-10)": 0.314, "(11-20)": 0.32, "(10-11)": 0.45}}, "PBEsol": {"rho_lambda_1e-16_ohm_m2": {"along a": 21.4, "along c": 13.5, "mean": 17.9}, "mean_speed_1e5_m_s": 2.9, "ballistic_conductance_1e15_S_m2": {"(0001)": 0.462, "(10-10)": 0.353, "(11-20)": 0.36, "(10-11)": 0.467}}, "LAK": {"rho_lambda_1e-16_ohm_m2": {"along a": 25.9, "along c": 13.2, "mean": 19.6}, "mean_speed_1e5_m_s": 3.31, "ballistic_conductance_1e15_S_m2": {"(0001)": 0.457, "(10-10)": 0.299, "(11-20)": 0.305, "(10-11)": 0.447}}, "HSE06": {"rho_lambda_1e-16_ohm_m2": {"along a": 27.1, "along c": 13.5, "mean": 20.3}, "mean_speed_1e5_m_s": 3.74, "ballistic_conductance_1e15_S_m2": {"(0001)": 0.446, "(10-10)": 0.287, "(11-20)": 0.291, "(10-11)": 0.432}}, "r²SCAN with spin–orbit coupling": {"rho_lambda_1e-16_ohm_m2": {"along a": 25.3, "along c": 13.2, "mean": 19.4}, "mean_speed_1e5_m_s": 3.14, "ballistic_conductance_1e15_S_m2": {"(0001)": 0.458, "(10-10)": 0.305, "(11-20)": 0.309, "(10-11)": 0.448}}}, "at_0_K": {"Hall_coefficient_1e-10_m3_C": {"r²SCAN": {"equal_mean_free_paths": {"field along a": 1.53, "field along c": 11.3, "mean": 4.8}, "equal_relaxation_times": {"field along a": 1.67, "field along c": 8.11, "mean": 3.81}}}, "largest_change_of_a_component_with_finer_meshes_and_sheets_in_r²SCAN": {"equal_mean_free_paths": {"1e-10_m3_C": 0.016, "percent_of_the_largest_component": 0.1}, "equal_relaxation_times": {"1e-10_m3_C": 0.01, "percent_of_the_largest_component": 0.1}}}, "copper_calculated_likewise": {"Hall_coefficient_at_295_K_1e-10_m3_C": {"with_the_phonons'_scattering": {"r²SCAN": -0.399, "PBEsol": -0.389, "RPBE": -0.477}, "equal_mean_free_paths": {"r²SCAN": -0.357, "PBEsol": -0.358, "LAK": -0.35, "HSE06": -0.375}, "equal_relaxation_times": {"r²SCAN": -0.452, "PBEsol": -0.453, "LAK": -0.444, "HSE06": -0.472}}, "transverse_magnetoresistance_at_100_T_nm_percent": {"r²SCAN": 0.027, "PBEsol": 0.027, "LAK": 0.027, "HSE06": 0.028}}, "structure_in_r²SCAN": {"conventional_cell": {"lengths_A": [6.5728, 6.5728, 3.9206], "angles_deg": [90.0, 90.0, 120.0]}, "primitive_vectors_A": [[6.5728, 0.0, 0.0], [-3.2864, 5.6922, 0.0], [0.0, 0.0, 3.9206]], "fractional_sites": [["Hf", 0.4257, 0.0, 0.0], ["Hf", 0.0, 0.4257, 0.0], ["Hf", 0.5743, 0.5743, 0.0], ["Rh", 0.7521, 0.0, 0.5], ["Rh", 0.0, 0.7521, 0.5], ["Rh", 0.2479, 0.2479, 0.5], ["Ge", 0.0, 0.0, 0.0], ["Ge", 0.3333, 0.6667, 0.5], ["Ge", 0.6667, 0.3333, 0.5]]}, "notes_on_the_results": {"doubts": ["In HSE06 the program warned of a possible lower state, with a gap or unpaired spins, though true metals can get that warning too. None was searched for."]}, "run_times": ["r²SCAN relaxation of the crystal, with a search for lower electronic states, in our DFT code (9 atoms): 109 s on 32 vCPUs (AMD EPYC).", "r²SCAN Fermi sheets at 295 K, with their orbits in a magnetic field, in our DFT code (9 atoms): 135 s on 16 vCPUs (AMD EPYC 9R45).", "r²SCAN Fermi sheets at 0 K, with their orbits in a magnetic field, in our DFT code, 2 runs (9 atoms): 62 to 199 s each on 16 vCPUs (Intel Xeon).", "PBEsol Fermi sheets at 295 K, with their orbits in a magnetic field, in our DFT code (9 atoms): 343 s on 16 vCPUs (AMD EPYC 9755).", "LAK Fermi sheets at 295 K, with their orbits in a magnetic field, in our DFT code (9 atoms): 307 s on 16 vCPUs (Intel Xeon).", "HSE06 Fermi sheets at 295 K, with their orbits in a magnetic field, in our DFT code (9 atoms): 301 s on 16 vCPUs (AMD EPYC).", "r²SCAN with spin–orbit coupling Fermi sheets at 295 K, with their orbits in a magnetic field, in our DFT code, in which at least one calculation stopped for want of memory: 233 s on 16 vCPUs (Intel Xeon).", "r²SCAN with spin–orbit coupling Fermi sheets at 295 K, with their orbits in a magnetic field, in our DFT code (9 atoms): 289 s on 16 vCPUs (Intel Xeon).", "r²SCAN with spin–orbit coupling Fermi sheets at 295 K, for the sum over their triangles, in our DFT code (9 atoms): 1,054 s on 16 vCPUs (Intel Xeon)."]}